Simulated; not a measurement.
{"material": "Mg(0001) on TaB(111) (CrB structure)", "family": "metal films on borides", "design": {"metal": "Mg(0001)", "substrate": "TaB(111)"}, "interface": "Mg(0001) on TaB(111) (CrB structure)", "metal_structure": "hcp", "model": "A clean film on a clean face, at 0 K. It is strained to a common cell with at least six of its atoms to a layer, and never to a smaller one or a multiple of that, even where the two lattices match, so it usually meets the face at many different sites. The work of adhesion is the work to part them, or twice the metal's surface energy if that is less. The contact angle follows from it by the Young–Dupré equation.", "method": "r²SCAN+rVV10 with PAW at 450 eV, in the DFT code. The learned potential PET-MAD searched for the face's reconstruction and the film's placing, and DFT relaxed the lowest that it found, with the ceramic's lower half held and the film's outer layers rigid. There is no dipole correction. Each material's crystal and surface energy, and an insulator's band edges, were calculated once beforehand, and aren't among this design's timed runs.", "check_against_measurements": {"summary": "The work of adhesion was compared with published wetting, mostly read at second hand (Samsonov 1973, Passerone 2006 and 2007, and others). Nearly all is of liquid drops, whose works were divided by 0.78, the median ratio of the liquids' measured tensions to the calculated surface energies. On 18 pairs, changes were 1.21 J/m² off, against 1.36 for predicting none. All 18 were calculated to wet fully, though 13 were measured at over 90°, perhaps on oxidised faces. Each value is then twice the metal's surface energy, whatever the substrate. With one disputed pair, Cu on TiB₂, the method is no better than predicting no change. The height is unchecked. Those pairs are all on TiB₂, ZrB₂ and HfB₂, so the other borides are unchecked, as are films of Sb, Bi and compounds.", "properties": {"work of adhesion": {"bar": "missed, with an error in a change of 1.21 J/m² where at most 0.45 was allowed, and 55% of signs right where 80% were needed", "least_change_taken_as_resolved": "1.3 J/m²"}}}, "work_of_adhesion_J_per_m2": 1.33, "work_to_part_J_per_m2": 2.49, "work_to_part_before_sides_relax_J_per_m2": 2.74, "work_to_part_by_PET_MAD_J_per_m2": 2.54, "given_back_as_sides_relax_J_per_m2": {"film": 0.16, "ceramic": 0.09}, "contact_angle_degrees": 0, "metal_surface_energy_J_per_m2": 0.66, "ceramic_surface_energy_mean_of_both_faces_J_per_m2": 3.65, "first_layer_above_highest_ceramic_atom_angstrom": 1.98, "first_layer_to_nearest_ceramic_atom": {"Mg–B": {"least_angstrom": 2.32, "mean_angstrom": 2.55, "film_atoms": 7, "film_atoms_near_the_least": 5, "near_means_within_angstrom": 0.35}, "Mg–Ta": {"least_angstrom": 2.84, "mean_angstrom": 2.92, "film_atoms": 7, "film_atoms_near_the_least": 7, "near_means_within_angstrom": 0.35}}, "in_the_top_angstrom_of_a_cell_of_the_bare_face": "2 B and 2 Ta", "area_angstrom2": 61.0, "film_principal_strains": [0.0182, -0.0246], "angle_as_laid_between_film_shortest_in_plane_bond_and_face_shortest_repeat_degrees": 23.8, "k_mesh": [5, 3, 1], "crystals": ["TaB is indexed in Cmcm, with a = 3.272 Å, b = 8.666 Å, c = 3.150 Å, as DFT relaxed it. It started from the Crystallography Open Database's entry 2310099, which PET-MAD relaxed first."], "structure_relaxed_by_PET_MAD": {"cell_angstrom": [[-3.476, 4.393, 0.0], [-6.943, -8.785, 0.0], [0.0, 0.0, 28.138]], "elements": ["B", "B", "B", "Ta", "Ta", "Ta", "Ta", "Ta", "Ta", "B", "B", "B", "B", "B", "B", "Ta", "Ta", "Ta", "Ta", "Ta", "Ta", "B", "B", "B", "B", "B", "B", "Ta", "Ta", "Ta", "Ta", "Ta", "Ta", "B", "B", "B", "B", "B", "B", "Ta", "Ta", "Ta", "Ta", "Ta", "Ta", "B", "B", "B", "Mg", "Mg", "Mg", "Mg", "Mg", "Mg", "Mg", "Mg", "Mg", "Mg", "Mg", "Mg", "Mg", "Mg", "Mg", "Mg", "Mg", "Mg", "Mg", "Mg", "Mg", "Mg", "Mg", "Mg", "Mg", "Mg", "Mg", "Mg"], "positions_angstrom": [[-5.724, -4.854, 5.5], [-3.413, 3.931, 5.5], [-4.569, -0.462, 5.5], [-5.772, -2.515, 5.654], [-6.928, -6.908, 5.654], [-4.616, 1.878, 5.654], [-8.069, -4.24, 6.122], [-2.282, 0.153, 6.122], [-3.438, -4.24, 6.122], [-8.163, -1.862, 6.036], [-2.376, 2.531, 6.036], [-3.531, -1.862, 6.036], [-5.702, -7.149, 7.627], [-3.39, 1.636, 7.627], [-4.546, -2.756, 7.627], [-5.806, -4.769, 7.821], [-3.495, 4.016, 7.821], [-4.65, -0.377, 7.821], [-6.927, -2.131, 8.265], [-8.083, -6.524, 8.265], [-2.296, -2.131, 8.265], [-8.198, -4.145, 8.452], [-2.41, 0.248, 8.452], [-3.566, -4.145, 8.452], [-4.538, -5.03, 9.868], [-9.169, -5.027, 9.842], [-3.387, -0.638, 9.854], [-5.8, -7.043, 10.027], [-3.494, 1.737, 10.019], [-4.645, -2.66, 10.04], [-6.922, -4.404, 10.45], [-1.14, -0.012, 10.425], [-5.768, -0.014, 10.48], [-7.03, -2.026, 10.661], [-8.194, -6.412, 10.637], [-2.399, -2.033, 10.649], [-8.004, -2.918, 12.095], [-2.214, 1.495, 12.105], [-3.357, -2.907, 12.114], [-4.629, -4.953, 12.289], [-9.308, -4.924, 12.206], [-3.48, -0.55, 12.224], [-5.758, -2.321, 12.638], [-6.929, -6.675, 12.597], [-4.587, 2.123, 12.615], [-6.997, -4.301, 12.76], [-1.207, 0.114, 12.686], [-5.784, 0.095, 12.853], [-6.514, -1.118, 15.091], [-6.944, 1.815, 14.569], [-8.512, -3.121, 14.567], [-9.444, -0.158, 14.921], [-11.332, -4.842, 14.901], [-12.224, -1.939, 14.796], [-11.06, -8.276, 15.0], [-8.306, -1.33, 17.537], [-8.755, 1.796, 17.435], [-10.766, -3.14, 17.391], [-7.84, -4.432, 17.403], [-13.238, -5.08, 17.462], [-10.299, -6.328, 17.492], [-5.843, 0.584, 17.509], [-6.484, -1.159, 20.075], [-6.982, 1.978, 20.075], [-8.964, -3.042, 20.075], [-9.462, 0.096, 20.075], [-11.444, -4.924, 20.075], [-11.942, -1.787, 20.075], [-10.947, -8.062, 20.075], [-8.303, -1.368, 22.638], [-8.801, 1.769, 22.638], [-10.784, -3.251, 22.638], [-7.806, -4.506, 22.638], [-13.264, -5.133, 22.638], [-10.286, -6.388, 22.638], [-5.823, 0.514, 22.638]]}, "structure_relaxed_by_DFT": {"cell_angstrom": [[-3.476, 4.393, 0.0], [-6.943, -8.785, 0.0], [0.0, 0.0, 28.138]], "elements": ["B", "B", "B", "Ta", "Ta", "Ta", "Ta", "Ta", "Ta", "B", "B", "B", "B", "B", "B", "Ta", "Ta", "Ta", "Ta", "Ta", "Ta", "B", "B", "B", "B", "B", "B", "Ta", "Ta", "Ta", "Ta", "Ta", "Ta", "B", "B", "B", "B", "B", "B", "Ta", "Ta", "Ta", "Ta", "Ta", "Ta", "B", "B", "B", "Mg", "Mg", "Mg", "Mg", "Mg", "Mg", "Mg", "Mg", "Mg", "Mg", "Mg", "Mg", "Mg", "Mg", "Mg", "Mg", "Mg", "Mg", "Mg", "Mg", "Mg", "Mg", "Mg", "Mg", "Mg", "Mg", "Mg", "Mg"], "positions_angstrom": [[-5.724, -4.854, 5.5], [-3.413, 3.931, 5.5], [-4.569, -0.462, 5.5], [-5.772, -2.515, 5.654], [-6.928, -6.908, 5.654], [-4.616, 1.878, 5.654], [-8.069, -4.24, 6.122], [-2.282, 0.153, 6.122], [-3.438, -4.24, 6.122], [-8.163, -1.862, 6.036], [-2.376, 2.531, 6.036], [-3.531, -1.862, 6.036], [-5.702, -7.149, 7.627], [-3.39, 1.636, 7.627], [-4.546, -2.756, 7.627], [-5.806, -4.769, 7.821], [-3.495, 4.016, 7.821], [-4.65, -0.377, 7.821], [-6.927, -2.131, 8.265], [-8.083, -6.524, 8.265], [-2.296, -2.131, 8.265], [-8.198, -4.145, 8.452], [-2.41, 0.248, 8.452], [-3.566, -4.145, 8.452], [-4.542, -5.03, 9.864], [-9.177, -5.028, 9.833], [-3.39, -0.64, 9.846], [-5.816, -7.037, 10.028], [-3.507, 1.742, 10.023], [-4.659, -2.656, 10.04], [-6.932, -4.388, 10.449], [-1.147, 0.003, 10.425], [-5.773, -0.003, 10.476], [-7.039, -2.012, 10.657], [-8.205, -6.401, 10.632], [-2.408, -2.021, 10.645], [-8.023, -2.915, 12.121], [-2.235, 1.497, 12.15], [-3.37, -2.914, 12.131], [-4.635, -4.949, 12.257], [-9.312, -4.92, 12.171], [-3.475, -0.543, 12.197], [-5.776, -2.316, 12.629], [-6.947, -6.666, 12.584], [-4.609, 2.131, 12.614], [-7.019, -4.281, 12.758], [-1.214, 0.131, 12.703], [-5.792, 0.108, 12.85], [-6.558, -1.078, 15.066], [-6.974, 1.834, 14.582], [-8.545, -3.119, 14.563], [-9.466, -0.134, 14.906], [-11.366, -4.87, 14.929], [-12.269, -1.984, 14.76], [-11.121, -8.268, 14.983], [-8.328, -1.322, 17.526], [-8.794, 1.825, 17.41], [-10.778, -3.136, 17.374], [-7.867, -4.428, 17.4], [-13.27, -5.057, 17.456], [-10.314, -6.33, 17.485], [-5.879, 0.602, 17.501], [-6.492, -1.152, 20.04], [-6.989, 1.985, 20.04], [-8.972, -3.035, 20.04], [-9.47, 0.103, 20.04], [-11.452, -4.917, 20.04], [-11.95, -1.78, 20.04], [-10.955, -8.055, 20.04], [-8.311, -1.362, 22.603], [-8.809, 1.776, 22.603], [-10.792, -3.244, 22.603], [-7.813, -4.499, 22.603], [-13.272, -5.127, 22.603], [-10.294, -6.382, 22.603], [-5.831, 0.521, 22.603]]}, "work_of_adhesion_is_capped": "The calculated work to part is larger than the metal's own work of cohesion, so the work of adhesion is the latter. The work to part is the interface's, and a margin of under about 0.1 J/m² doesn't settle which would break first.", "run_times": ["search of a film's placings with PET-MAD (76 atoms): 61 s on 16 vCPUs (AMD EPYC).", "r²SCAN+rVV10 relaxation of a slab, 5 runs (28 to 76 atoms): 24 to 200 s each on 16 vCPUs (AMD EPYC, Intel Xeon)."]}